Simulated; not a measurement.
{"material": "amorphous Ge₂₉Sb₂₄Se₃₇Te₁₀", "family": "infrared chalcogenide glasses", "design": {"base": "Se", "second": "Ge", "second_percent": 29, "third": "Te", "third_percent": 10, "fourth": "Sb", "fourth_percent": 24}, "nominal_atomic_percent": {"Ge": 29.0, "Sb": 24.0, "Se": 37.0, "Te": 10.0}, "method": "One cell of this glass, which learned potentials quenched from the melt and DFT then relaxed. One cell's values scatter about the glass's. The melts were cooled under a load, which was chosen to bring six trial glasses near their measured densities. So fast a quench leaves more disorder than a real glass has, and the composition may really crystallise or unmix. VASP then calculated the cells in r²SCAN+rVV10 at one k-point, without spin. A cell counts as relaxed if no force is over 0.15 eV/Å. A learned potential proposes how the ions follow a strain or a field, and directions in which it slides are pinned. That can leave one cell's modulus a fifth too high. The moduli are Voigt's averages, an upper bound. Neighbours are counted within 0.4 Å of the sum of their covalent radii but not across four-membered rings, and their means are over the atoms. The mean bond length averages each kind of bond's median. The formation energy is from the elements' crystals and molecules, whose runs had their own cutoff and k-meshes, with no correction. The electrons' responses are plain r²SCAN's. The spectrum is of independent electrons on a finer mesh, with the empty bands raised by HSE06's shift. Tauc's line is fitted where α is 100,000 to 400,000 per cm. The index is at 1550 nm, from that spectrum alone. The index leaves out the defects' absorption, below the Tauc gap or under 0.25 eV in r²SCAN. A nearly gapless cell's index can be a fifth from the others'.", "check_against_measurements": {"summary": "Against measurements on chalcogenide films and glasses, this method's mean error, and its root-mean-square error in a change, were: density 3% low and 4% (32 cases, and 1 with no value); Young's modulus 14% low and 20% (32 cases); index 7% high and 11% (18 cases); dielectric constant κ 4% high and 24% (8 cases, and 2 with no value); Tauc gap 22% low and 29% (27 cases). Over amorphous materials of all sorts, they were 1% high and 2% for 50 bond lengths, and 1% high and 13% for 53 coordination numbers. Between like materials the Tauc gap did no better than predicting no change. There were too few cases to judge dielectric constant κ. No formation energy or thermal conductivity was compared.", "properties": {"density": {"bar": "met", "least_change_taken_as_resolved": "10%"}, "Young's modulus": {"bar": "missed, with an error in a change of 20%, against a bar of 13% and 44% for predicting no change", "least_change_taken_as_resolved": "22%"}, "refractive index": {"bar": "missed, with an error in a change of 11%, against a bar of 3.5% and 22% for predicting no change", "least_change_taken_as_resolved": "13%"}, "mean bond length": {"bar": "missed, with an error in a change of 2.7% among films, against a bar of 2% and 22% for predicting no change", "least_change_taken_as_resolved": "4%"}, "mean coordination number": {"bar": "missed, with an error in a change of 13% (15% among films), against a bar of 10% and 69% for predicting no change", "least_change_taken_as_resolved": "17%"}}, "failed": {"Tauc gap, between like materials": "an error in a change of 29%, against a bar of 9% and 24% for predicting no change"}}, "atoms_in_the_cell": {"Ge": 29, "Sb": 24, "Se": 37, "Te": 10}, "density_g_per_cm3": 5.143, "youngs_modulus_gpa": 29.928, "mean_coordination": 2.9, "mean_bond_length_angstrom": 2.593, "formation_energy_ev_per_atom": -0.079, "static_dielectric_constant": 20.844, "refractive_index": 3.926, "tauc_gap_ev": 0.801, "bulk_modulus_gpa": 20.159, "shear_modulus_gpa": 11.947, "electronic_dielectric_constant": 12.689, "hse06_gap_between_levels_at_gamma_ev": 0.753, "failures": [], "structure_from_the_learned_potential": {"cubic_cell_side_angstrom": 14.263, "positions_angstrom": {"Ge": [[6.132, 0.081, 14.042], [13.942, 13.54, 3.067], [5.472, 1.475, 4.51], [0.706, 6.429, 7.531], [9.285, 1.667, 12.394], [7.543, 3.02, 4.722], [0.655, 11.447, 2.183], [10.802, 2.903, 13.974], [5.943, 10.566, 0.003], [11.138, 0.628, 9.62], [6.349, 4.826, 2.962], [4.66, 8.983, 9.407], [3.687, 1.019, 2.709], [2.816, 5.884, 10.492], [7.434, 9.845, 7.202], [5.901, 4.954, 9.283], [10.605, 5.017, 3.675], [0.235, 8.839, 4.664], [7.741, 5.164, 6.067], [4.289, 1.579, 0.395], [4.155, 14.123, 7.427], [12.977, 9.971, 1.834], [3.974, 2.207, 7.91], [6.596, 10.292, 10.678], [10.253, 4.887, 11.04], [9.052, 4.637, 0.271], [4.169, 6.601, 8.615], [7.277, 11.363, 1.946], [6.122, 5.543, 11.691]], "Sb": [[2.136, 11.169, 8.145], [13.156, 4.617, 6.576], [0.511, 2.064, 0.314], [13.339, 9.369, 11.628], [2.445, 11.987, 0.345], [0.603, 13.103, 10.993], [3.61, 9.354, 0.512], [10.309, 8.944, 9.66], [12.25, 0.434, 13.589], [7.658, 8.364, 4.225], [1.078, 1.614, 3.047], [3.387, 5.817, 0.632], [3.79, 8.747, 3.316], [2.402, 3.545, 11.617], [0.913, 4.781, 13.797], [10.328, 12.179, 8.317], [10.381, 14.059, 5.985], [8.521, 6.416, 12.525], [0.201, 0.501, 6.969], [4.726, 3.867, 13.309], [13.212, 7.589, 0.676], [6.318, 13.588, 5.957], [1.145, 3.006, 5.898], [10.985, 11.223, 0.561]], "Se": [[11.7, 1.58, 7.314], [2.421, 0.745, 13.419], [10.717, 9.751, 7.255], [0.811, 8.234, 13.214], [5.467, 12.409, 12.817], [4.913, 10.07, 7.229], [6.94, 1.406, 12.211], [12.295, 9.449, 4.055], [9.369, 10.321, 2.415], [7.724, 8.407, 9.353], [7.722, 12.021, 8.46], [2.923, 6.263, 6.63], [13.278, 13.035, 5.333], [9.831, 6.23, 5.571], [2.445, 9.661, 10.189], [10.068, 13.702, 12.387], [6.105, 10.587, 3.924], [7.401, 9.326, 12.855], [13.429, 11.767, 12.814], [11.388, 8.507, 13.172], [12.037, 4.39, 12.54], [1.331, 7.33, 3.168], [2.522, 13.878, 5.764], [4.679, 3.303, 5.939], [14.243, 8.65, 7.018], [1.791, 2.902, 8.468], [4.353, 7.181, 11.987], [5.339, 2.679, 9.733], [9.989, 6.281, 1.755], [6.089, 6.859, 5.742], [3.537, 13.018, 9.411], [0.554, 6.487, 9.946], [7.053, 3.508, 1.005], [13.898, 11.846, 8.986], [8.082, 4.922, 8.397], [9.619, 2.584, 10.146], [4.005, 12.871, 2.266]], "Te": [[1.935, 10.814, 4.382], [11.383, 6.389, 9.196], [9.871, 2.56, 3.56], [3.693, 4.419, 3.025], [6.391, 7.286, 1.843], [8.027, 1.268, 7.029], [13.453, 1.345, 10.829], [11.496, 13.748, 2.073], [7.731, 13.951, 1.819], [13.161, 5.25, 3.82]]}}, "structure_relaxed_by_dft": {"cubic_cell_side_angstrom": 14.389, "positions_angstrom": {"Ge": [[6.317, 0.177, 14.231], [14.104, 13.649, 3.081], [5.579, 1.479, 4.606], [0.702, 6.436, 7.572], [9.594, 1.692, 12.677], [7.407, 3.334, 4.495], [0.65, 11.535, 2.181], [11.171, 2.916, 14.316], [6.08, 10.746, 0.044], [11.255, 0.713, 9.736], [6.303, 4.905, 2.809], [4.626, 8.979, 9.47], [3.76, 1.056, 2.739], [2.859, 5.828, 10.541], [7.36, 9.943, 7.277], [5.957, 4.962, 9.35], [10.628, 5.173, 3.625], [0.221, 8.862, 4.689], [7.739, 5.24, 6.081], [4.385, 1.596, 0.394], [4.218, 14.213, 7.532], [13.081, 10.065, 1.832], [4.018, 2.19, 7.975], [6.555, 10.275, 10.765], [10.414, 5.004, 11.224], [9.271, 4.772, 0.173], [4.204, 6.585, 8.644], [7.349, 11.517, 2.063], [6.195, 5.638, 11.743]], "Sb": [[2.109, 11.245, 8.19], [13.286, 4.604, 6.613], [0.618, 2.045, 0.201], [13.397, 9.195, 11.583], [2.473, 12.103, 0.359], [0.454, 13.051, 11.181], [3.734, 9.54, 0.541], [10.266, 8.976, 9.777], [12.565, 0.396, 13.586], [7.71, 8.513, 4.378], [1.103, 1.632, 2.975], [3.484, 5.875, 0.521], [3.788, 8.777, 3.338], [2.481, 3.5, 11.716], [1.011, 4.806, 13.867], [10.222, 12.293, 8.626], [10.318, 14.146, 6.255], [8.583, 6.582, 12.543], [0.319, 0.387, 6.976], [4.854, 3.883, 13.373], [13.265, 7.67, 0.601], [6.453, 13.69, 6.15], [1.134, 2.965, 5.922], [11.031, 11.474, 0.752]], "Se": [[11.851, 1.514, 7.399], [2.569, 0.706, 13.476], [10.738, 9.985, 7.438], [0.792, 8.376, 13.335], [5.672, 12.624, 12.995], [4.859, 10.025, 7.245], [7.209, 1.473, 12.424], [12.428, 9.552, 4.076], [9.446, 10.545, 2.654], [7.667, 8.449, 9.372], [7.585, 12.113, 8.606], [2.914, 6.309, 6.666], [13.516, 13.088, 5.35], [9.835, 6.319, 5.563], [2.375, 9.671, 10.209], [10.299, 13.834, 12.463], [6.071, 10.674, 3.97], [7.444, 9.385, 12.998], [13.1, 11.615, 12.553], [11.46, 8.477, 13.246], [12.213, 4.47, 12.693], [1.343, 7.323, 3.276], [2.65, 13.976, 5.777], [4.657, 3.306, 5.99], [14.272, 8.637, 7.04], [1.811, 2.9, 8.483], [4.333, 7.231, 12.056], [5.37, 2.676, 9.838], [10.056, 6.498, 1.736], [6.1, 6.966, 5.825], [3.517, 13.073, 9.484], [0.581, 6.35, 9.985], [7.105, 3.719, 0.86], [14.038, 11.914, 9.015], [8.118, 4.848, 8.383], [9.767, 2.703, 10.401], [3.989, 13.018, 2.31]], "Te": [[1.944, 10.845, 4.392], [11.43, 6.476, 9.264], [9.768, 2.74, 3.532], [3.699, 4.518, 2.983], [6.505, 7.405, 1.949], [8.104, 1.282, 7.222], [13.676, 1.291, 10.888], [11.65, 13.962, 2.105], [7.828, 14.116, 1.932], [13.204, 5.294, 3.876]]}}, "run_times": ["melt and quench on a learned NEP in LAMMPS, and an anneal on PET-MAD-S 1.6, 6 runs (100 atoms): 885 to 1,285 s each on 4 vCPUs (AMD EPYC).", "r²SCAN+rVV10 relaxation in VASP, 6 runs (100 atoms): 468 to 1,373 s each on 16 vCPUs (AMD EPYC, Intel Xeon).", "r²SCAN response to a field in VASP, 3 runs (100 atoms): 2,079 to 4,504 s each on 16 vCPUs (AMD EPYC, Intel Xeon).", "r²SCAN+rVV10 force constants in VASP, 3 runs (100 atoms): 511 to 601 s each on 16 vCPUs (AMD EPYC, Intel Xeon).", "r²SCAN+rVV10 elastic constants in VASP, 6 runs (100 atoms): 945 to 1,595 s each on 16 vCPUs (AMD EPYC, Intel Xeon).", "HSE06 levels in VASP, 4 runs (100 atoms): 144 to 282 s each on 16 vCPUs (AMD EPYC).", "r²SCAN optical spectrum in VASP, 4 runs (100 atoms): 590 to 811 s each on 16 vCPUs (AMD EPYC).", "r²SCAN response to a field in VASP, with no result: 8,765 s on 16 vCPUs (AMD EPYC)."]}